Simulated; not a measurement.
{"material": "PtSn₂ on GaAs(001)", "family": "metallic compounds on III–V and II–VI semiconductors", "design": {"semiconductor": "GaAs", "face": "(001)", "contact": "PtSn2"}, "name": "PtSn₂ on GaAs(001)", "semiconductor": "GaAs", "semiconductor_face": "(001)", "contact": "PtSn2", "contact_structure": "relaxed from COD 1539835", "contact_space_group": "Fm-3m", "spin": "none, so any magnetic order is left out", "terminating_element": null, "segregated_element": null, "method": "Periodic cells of alternating semiconductor and contact, each with two interfaces and its own orientation of the contact, which takes the strain. The learned potential PET-MAD chose each cell's endings and arrangement. Our DFT code then relaxed all but the semiconductor's middle in r²SCAN (PAW, 480 eV). A barrier joins r²SCAN's Fermi level to the bulk's HSE06 band edges through the electrostatic potential in that middle, with spin–orbit coupling in the valence edge. It and the interface energy are means of the cell's two interfaces. The interface energy is against the bulk semiconductor and the strained contact, whose strain energy is the learned potential's, at the chemical potentials given, which are in the middle of any range that is left free, and against the pure element for any added atoms. That with no reservoir has each cell at the potentials that favour it least, of those that the two crystals allow. A relaxation has settled once its forces are under 0.12 eV/Å and the next step promises under 0.03 eV, or once they are under 0.35 eV/Å and two steps have gained under 0.03 eV.", "check_against_measurements": {"summary": "This method failed its comparison with measurements on such contacts. Against 47 published barriers of cleanly laid contacts on III–V crystals, nearly all pure metals and two on an antimony-covered face, it was 0.30 eV off (root mean square), and 0.19 eV too low on average. The difference between two contacts on one crystal was 0.22 eV off, which is worse than the 0.17 eV of predicting none, though the difference between two semiconductors under one metal did beat that. These compounds, the ordered alloys and interface energies are unchecked. So these values are this method's, and aren't known to be a real contact's.", "properties": {}}, "notes": ["arsenic's chemical potential is against its layers as r²SCAN relaxed them, which lie much further apart than in grey arsenic", "every interface is clean and at 0 K; the search lets the outer 3 to 4 Å of each crystal mix, which for a reactive metal can take up most or all of the contact, as that may be only 11 Å thick", "the search is short and can miss the lowest arrangement, and the barriers have no image lowering or band bending", "the k-mesh is shifted to leave out the zone's centre, so states at a band's very edge aren't sampled; a negative barrier means that the Fermi level lies in the band, and its size is rough", "VASP supplied the band edges' small steps from the k-mesh to the true extrema, and the spin–orbit shift"], "electron_barrier_eV": 0.7, "hole_barrier_eV": 0.53, "hse06_band_gap_eV": 1.23, "interface_energy_J_per_m2": 0.84, "interface_energy_with_no_reservoir_J_per_m2": 1.15, "values_are": "means over the cells", "cells_without_a_result": 0, "barrier_standard_error_eV": 0.1, "barrier_standard_error_is": "from the 0.14 eV by which such a contact's cells usually scatter", "chemical_potentials_against_the_elements_eV": {"Ga": -0.45, "As": -0.45, "Pt": -0.78, "Sn": -0.39}, "cells": [{"contact_face": "(111)", "contact_strains_percent": [5.0, 1.1], "area_angstrom2": 96.5, "formula": "As42Ga46Pt20Sn35", "electron_barrier_eV": 0.66, "hole_barrier_eV": 0.57, "interface_energy_J_per_m2": 0.81, "rough_electron_barriers_at_the_semiconductors_upper_and_lower_faces_from_the_field_in_its_middle_eV": [0.76, 0.56], "k_mesh": [4, 2, 1], "largest_force_eV_per_angstrom": 0.045, "relaxation_settled": true, "thickest_mixed_layer_angstrom": 0.0, "contact_atoms": 55, "contact_atoms_over_3.6_angstrom_from_the_semiconductors": 35, "structure_from_the_learned_potential": {"lattice_angstrom": [[-8.019, 0.0, 0.0], [-4.01, -12.029, 0.0], [3.273, -0.438, 34.051]], "species": ["Sn", "Sn", "Sn", "Sn", "Sn", "Sn", "Sn", "Sn", "Sn", "Sn", "Pt", "Pt", "Pt", "Pt", "Pt", "Ga", "Ga", "Ga", "Ga", "Ga", "As", "As", "As", "As", "As", "As", "Ga", "Ga", "Ga", "Ga", "Ga", "Ga", "As", "As", "As", "As", "As", "As", "Ga", "Ga", "Ga", "Ga", "Ga", "Ga", "As", "As", "As", "As", "As", "As", "Ga", "Ga", "Ga", "Ga", "Ga", "Ga", "As", "As", "As", "As", "As", "As", "Ga", "Ga", "Ga", "Ga", "Ga", "Ga", "As", "As", "As", "As", "As", "As", "Ga", "Ga", "Ga", "Ga", "Ga", "Ga", "As", "As", "As", "As", "As", "As", "Ga", "Ga", "Ga", "Ga", "Ga", "Ga", "As", "As", "As", "As", "As", "As", "Ga", "Ga", "Ga", "Ga", "Ga", "Sn", "Sn", "Sn", "Sn", "Sn", "Pt", "Pt", "Pt", "Pt", "Pt", "Sn", "Sn", "Sn", "Sn", "Sn", "Sn", "Sn", "Sn", "Sn", "Sn", "Pt", "Pt", "Pt", "Pt", "Pt", "Sn", "Sn", "Sn", "Sn", "Sn", "Sn", "Sn", "Sn", "Sn", "Sn", "Pt", "Pt", "Pt", "Pt", "Pt"], "cartesian_positions_angstrom": [[-6.854, -3.518, -13.682], [-6.853, -8.419, -13.678], [-2.764, -5.973, -13.712], [-10.777, -10.76, -13.523], [-2.77, -1.191, -13.522], [-4.14, -3.65, -11.797], [-4.112, -8.312, -11.805], [-8.07, -5.957, -11.725], [-8.08, -1.012, -11.577], [-8.062, -10.907, -11.565], [-6.862, -3.483, -11.01], [-6.823, -8.395, -11.001], [-2.868, -5.965, -10.998], [-10.838, -10.541, -10.771], [-2.823, -1.419, -10.78], [-9.416, -8.37, -10.546], [-1.41, -3.567, -10.535], [-5.267, -10.186, -9.858], [-5.275, -1.773, -9.888], [-5.266, -6.066, -9.938], [-10.113, -11.828, -8.679], [-2.093, -0.161, -8.686], [-6.034, -4.032, -8.601], [-6.01, -8.055, -8.529], [-1.995, -4.743, -8.392], [-9.986, -7.329, -8.355], [-8.06, -0.136, -7.224], [-8.059, -11.894, -7.224], [-4.015, -4.015, -7.091], [-7.976, -4.108, -7.065], [-3.986, -8.013, -7.053], [-7.971, -7.943, -7.02], [-7.979, -6.013, -5.578], [-8.026, -2.056, -5.708], [-4.052, -6.007, -5.64], [-4.01, -1.936, -5.76], [-8.025, -9.992, -5.688], [-4.008, -10.101, -5.746], [-6.015, -10.024, -4.253], [-6.015, -6.015, -4.253], [-10.024, -10.024, -4.253], [-10.024, -6.015, -4.253], [-2.005, -2.005, -4.253], [-6.015, -2.005, -4.253], [-6.015, -8.019, -2.835], [-6.015, -4.01, -2.835], [-10.024, -8.019, -2.835], [-2.005, -4.01, -2.835], [-2.005, 0.0, -2.835], [-6.015, 0.0, -2.835], [-4.01, -12.029, -1.418], [-4.01, -8.019, -1.418], [-8.019, -12.029, -1.418], [-8.019, -8.019, -1.418], [-8.019, -4.01, -1.418], [-4.01, -4.01, -1.418], [-4.01, -10.024, 0.0], [-4.01, -6.015, 0.0], [-8.019, -10.024, 0.0], [-8.019, -6.015, 0.0], [-8.019, -2.005, 0.0], [-4.01, -2.005, 0.0], [-6.015, -2.005, 1.418], [-10.024, -10.024, 1.418], [-2.005, -2.005, 1.418], [-6.015, -10.024, 1.418], [-6.015, -6.015, 1.418], [-2.005, -6.015, 1.418], [-10.024, -12.029, 2.835], [-10.024, -8.019, 2.835], [-6.015, -12.029, 2.835], [-6.015, -8.019, 2.835], [-6.015, -4.01, 2.835], [-2.005, -4.01, 2.835], [-4.01, -4.01, 4.253], [-8.019, -12.029, 4.253], [-8.019, -4.01, 4.253], [-4.01, -12.029, 4.253], [-4.01, -8.019, 4.253], [-8.019, -8.019, 4.253], [-4.042, -2.023, 5.667], [-8.013, -10.036, 5.682], [-7.991, -2.009, 5.682], [-4.001, -10.013, 5.683], [-4.041, -5.997, 5.668], [-7.991, -6.011, 5.682], [-2.019, -5.938, 7.02], [-2.02, -2.071, 7.02], [-6.006, -10.074, 7.097], [-10.014, -9.967, 7.099], [-5.997, -5.93, 7.165], [-5.997, -2.086, 7.165], [-1.942, -0.13, 8.472], [-9.966, -7.881, 8.473], [-5.989, -8.069, 8.517], [-9.994, -11.977, 8.52], [-1.985, -4.006, 8.555], [-6.27, -4.009, 8.693], [-4.089, -4.0, 9.758], [-7.941, -11.914, 9.884], [-3.94, -8.123, 9.881], [-7.945, -0.515, 9.913], [-7.949, -7.493, 9.914], [-8.89, -4.006, 11.13], [-4.948, -1.824, 11.447], [-4.95, -6.191, 11.448], [-9.064, -9.193, 11.612], [-5.044, -10.88, 11.636], [-7.614, -6.292, 12.136], [-7.611, -1.715, 12.14], [-3.535, -4.009, 12.33], [-3.643, -8.647, 12.348], [-7.646, -11.409, 12.358], [-2.213, -6.363, 13.132], [-2.207, -1.665, 13.147], [-6.385, -8.617, 13.22], [-6.331, -4.007, 13.215], [-10.377, -11.439, 13.237], [-7.542, -11.236, 15.08], [-3.552, -8.82, 15.068], [-7.595, -6.346, 15.054], [-3.543, -4.008, 15.069], [-7.587, -1.666, 15.067], [-2.22, -1.608, 15.943], [-10.242, -11.254, 15.964], [-6.24, -8.809, 15.941], [-2.231, -6.406, 15.92], [-6.216, -3.998, 15.96], [-8.93, -8.826, 16.774], [-4.911, -6.419, 16.797], [-8.936, -4.008, 16.806], [-4.889, -1.59, 16.83], [-4.896, -11.233, 16.827], [-2.163, -1.579, 18.721], [-10.18, -11.235, 18.727], [-6.203, -8.856, 18.684], [-2.196, -6.416, 18.686], [-6.202, -3.963, 18.701], [-8.889, -4.004, 19.541], [-4.845, -1.543, 19.62], [-4.841, -11.268, 19.625], [-8.886, -8.817, 19.53], [-4.854, -6.412, 19.556]]}, "structure_relaxed_in_r2scan": {"lattice_angstrom": [[-8.019, 0.0, 0.0], [-4.01, -12.029, 0.0], [3.275, -0.395, 34.051]], "species": ["Sn", "Sn", "Sn", "Sn", "Sn", "Sn", "Sn", "Sn", "Sn", "Sn", "Pt", "Pt", "Pt", "Pt", "Pt", "Ga", "Ga", "Ga", "Ga", "Ga", "As", "As", "As", "As", "As", "As", "Ga", "Ga", "Ga", "Ga", "Ga", "Ga", "As", "As", "As", "As", "As", "As", "Ga", "Ga", "Ga", "Ga", "Ga", "Ga", "As", "As", "As", "As", "As", "As", "Ga", "Ga", "Ga", "Ga", "Ga", "Ga", "As", "As", "As", "As", "As", "As", "Ga", "Ga", "Ga", "Ga", "Ga", "Ga", "As", "As", "As", "As", "As", "As", "Ga", "Ga", "Ga", "Ga", "Ga", "Ga", "As", "As", "As", "As", "As", "As", "Ga", "Ga", "Ga", "Ga", "Ga", "Ga", "As", "As", "As", "As", "As", "As", "Ga", "Ga", "Ga", "Ga", "Ga", "Sn", "Sn", "Sn", "Sn", "Sn", "Pt", "Pt", "Pt", "Pt", "Pt", "Sn", "Sn", "Sn", "Sn", "Sn", "Sn", "Sn", "Sn", "Sn", "Sn", "Pt", "Pt", "Pt", "Pt", "Pt", "Sn", "Sn", "Sn", "Sn", "Sn", "Sn", "Sn", "Sn", "Sn", "Sn", "Pt", "Pt", "Pt", "Pt", "Pt"], "cartesian_positions_angstrom": [[-6.898, -3.557, -13.672], [-6.914, -8.438, -13.676], [-2.8, -5.987, -13.767], [-10.817, -10.787, -13.522], [-2.796, -1.2, -13.52], [-4.191, -3.65, -11.794], [-4.187, -8.358, -11.811], [-8.148, -5.998, -11.731], [-8.125, -1.021, -11.588], [-8.129, -10.978, -11.572], [-6.98, -3.489, -11.026], [-6.979, -8.502, -11.029], [-2.985, -6.003, -11.1], [-10.88, -10.557, -10.804], [-2.862, -1.437, -10.812], [-9.536, -8.354, -10.523], [-1.507, -3.615, -10.504], [-5.309, -10.15, -9.859], [-5.317, -1.834, -9.869], [-5.179, -6.008, -9.799], [-10.115, -11.846, -8.701], [-2.098, -0.148, -8.711], [-6.005, -4.005, -8.55], [-6.005, -8.008, -8.54], [-1.949, -4.712, -8.32], [-9.968, -7.318, -8.318], [-8.073, -0.128, -7.248], [-8.068, -11.892, -7.244], [-3.988, -4.008, -7.064], [-7.959, -4.092, -7.026], [-3.988, -8.01, -7.054], [-7.959, -7.93, -7.019], [-7.974, -6.01, -5.566], [-8.024, -2.032, -5.697], [-4.047, -6.007, -5.626], [-4.008, -1.924, -5.745], [-8.023, -9.99, -5.694], [-4.008, -10.102, -5.745], [-6.015, -10.024, -4.253], [-6.015, -6.015, -4.253], [-10.024, -10.024, -4.253], [-10.024, -6.015, -4.253], [-2.005, -2.005, -4.253], [-6.015, -2.005, -4.253], [-6.015, -8.019, -2.835], [-6.015, -4.01, -2.835], [-10.024, -8.019, -2.835], [-2.005, -4.01, -2.835], [-2.005, 0.0, -2.835], [-6.015, 0.0, -2.835], [-4.01, -12.029, -1.418], [-4.01, -8.019, -1.418], [-8.019, -12.029, -1.418], [-8.019, -8.019, -1.418], [-8.019, -4.01, -1.418], [-4.01, -4.01, -1.418], [-4.01, -10.024, 0.0], [-4.01, -6.015, 0.0], [-8.019, -10.024, 0.0], [-8.019, -6.015, 0.0], [-8.019, -2.005, 0.0], [-4.01, -2.005, 0.0], [-6.015, -2.005, 1.418], [-10.024, -10.024, 1.418], [-2.005, -2.005, 1.418], [-6.015, -10.024, 1.418], [-6.015, -6.015, 1.418], [-2.005, -6.015, 1.418], [-10.024, -12.029, 2.835], [-10.024, -8.019, 2.835], [-6.015, -12.029, 2.835], [-6.015, -8.019, 2.835], [-6.015, -4.01, 2.835], [-2.005, -4.01, 2.835], [-4.01, -4.01, 4.253], [-8.019, -12.029, 4.253], [-8.019, -4.01, 4.253], [-4.01, -12.029, 4.253], [-4.01, -8.019, 4.253], [-8.019, -8.019, 4.253], [-4.041, -2.024, 5.66], [-8.015, -10.038, 5.676], [-7.995, -2.007, 5.677], [-4.004, -10.01, 5.675], [-4.041, -5.996, 5.66], [-7.994, -6.012, 5.68], [-2.026, -5.94, 7.03], [-2.025, -2.085, 7.029], [-6.008, -10.087, 7.095], [-10.018, -9.957, 7.097], [-5.996, -5.943, 7.164], [-5.999, -2.079, 7.16], [-1.956, -0.131, 8.461], [-9.956, -7.887, 8.472], [-5.993, -8.08, 8.512], [-10.014, -11.973, 8.506], [-1.981, -4.012, 8.573], [-6.288, -4.008, 8.671], [-4.103, -4.003, 9.759], [-7.957, -11.874, 9.883], [-3.929, -8.184, 9.886], [-7.951, -0.595, 9.913], [-7.93, -7.417, 9.936], [-8.855, -4.007, 11.131], [-4.963, -1.811, 11.402], [-4.95, -6.216, 11.4], [-9.045, -9.245, 11.523], [-5.066, -10.836, 11.533], [-7.589, -6.26, 12.169], [-7.621, -1.705, 12.177], [-3.556, -4.012, 12.333], [-3.6, -8.698, 12.386], [-7.634, -11.401, 12.396], [-2.23, -6.357, 13.103], [-2.238, -1.662, 13.11], [-6.363, -8.636, 13.206], [-6.295, -3.982, 13.214], [-10.386, -11.369, 13.22], [-7.52, -11.271, 15.081], [-3.531, -8.782, 15.077], [-7.59, -6.353, 15.011], [-3.518, -4.018, 15.058], [-7.584, -1.657, 15.018], [-2.212, -1.651, 15.919], [-10.24, -11.226, 15.94], [-6.229, -8.841, 15.924], [-2.215, -6.374, 15.908], [-6.216, -3.996, 15.941], [-8.938, -8.808, 16.78], [-4.928, -6.406, 16.795], [-8.932, -3.996, 16.818], [-4.888, -1.574, 16.821], [-4.903, -11.226, 16.833], [-2.176, -1.578, 18.704], [-10.192, -11.228, 18.711], [-6.218, -8.857, 18.665], [-2.217, -6.396, 18.673], [-6.21, -3.945, 18.674], [-8.914, -3.948, 19.551], [-4.854, -1.542, 19.609], [-4.856, -11.256, 19.628], [-8.923, -8.823, 19.534], [-4.874, -6.39, 19.546]]}}, {"contact_face": "(100)", "contact_strains_percent": [-2.2, -2.2], "area_angstrom2": 80.4, "formula": "As35Ga35Pt20Sn32", "electron_barrier_eV": 0.74, "hole_barrier_eV": 0.49, "interface_energy_J_per_m2": 0.87, "rough_electron_barriers_at_the_semiconductors_upper_and_lower_faces_from_the_field_in_its_middle_eV": [0.89, 0.59], "k_mesh": [4, 4, 1], "largest_force_eV_per_angstrom": 0.066, "relaxation_settled": true, "thickest_mixed_layer_angstrom": 0.0, "contact_atoms": 52, "contact_atoms_over_3.6_angstrom_from_the_semiconductors": 35, "structure_from_the_learned_potential": {"lattice_angstrom": [[4.01, 8.019, 0.0], [-8.019, 4.01, 0.0], [-5.018, -1.007, 34.051]], "species": ["Sn", "Sn", "Sn", "Sn", "Sn", "Sn", "Sn", "Sn", "Pt", "Pt", "Pt", "Pt", "Ga", "Ga", "Ga", "As", "As", "As", "As", "As", "Ga", "Ga", "Ga", "Ga", "Ga", "As", "As", "As", "As", "As", "Ga", "Ga", "Ga", "Ga", "Ga", "As", "As", "As", "As", "As", "Ga", "Ga", "Ga", "Ga", "Ga", "As", "As", "As", "As", "As", "Ga", "Ga", "Ga", "Ga", "Ga", "As", "As", "As", "As", "As", "Ga", "Ga", "Ga", "Ga", "Ga", "As", "As", "As", "As", "As", "Ga", "Ga", "Ga", "Ga", "Ga", "As", "As", "As", "As", "As", "Ga", "Ga", "Pt", "Pt", "Pt", "Pt", "Sn", "Sn", "Sn", "Sn", "Sn", "Sn", "Sn", "Sn", "Pt", "Pt", "Pt", "Pt", "Sn", "Sn", "Sn", "Sn", "Sn", "Sn", "Sn", "Sn", "Pt", "Pt", "Pt", "Pt", "Sn", "Sn", "Sn", "Sn", "Sn", "Sn", "Sn", "Sn", "Pt", "Pt", "Pt", "Pt"], "cartesian_positions_angstrom": [[2.004, 6.017, -12.422], [-4.843, 6.969, -12.284], [0.83, 9.077, -12.282], [-2.008, 8.02, -12.114], [-0.002, 2.004, -12.073], [-3.074, 11.03, -12.036], [-0.94, 5.01, -12.035], [-4.014, 4.011, -11.96], [1.257, 3.973, -10.768], [2.751, 8.055, -10.765], [-2.875, 5.983, -10.37], [-1.135, 10.051, -10.372], [-5.29, 6.067, -9.56], [-2.732, 1.942, -9.558], [2.016, 6.009, -9.556], [-2.001, 8.016, -8.887], [-2.117, 4.152, -8.686], [-5.903, 3.858, -8.683], [2.034, 8.037, -8.221], [-6.036, 7.988, -8.22], [-4.009, 4.008, -7.109], [-0.229, 7.953, -7.113], [-3.777, 8.08, -7.114], [-0.2, 4.019, -7.083], [-7.818, 3.996, -7.079], [-4.029, 1.981, -5.704], [-3.99, 6.034, -5.704], [-3.974, 10.034, -5.661], [0.001, 2.002, -5.69], [-0.035, 5.997, -5.662], [2.005, 6.015, -4.253], [-2.005, 2.005, -4.253], [-2.005, 6.015, -4.253], [-2.005, 10.024, -4.253], [-6.015, 6.015, -4.253], [2.005, 8.019, -2.835], [-2.005, 4.01, -2.835], [-2.005, 8.019, -2.835], [-6.015, 4.01, -2.835], [2.005, 4.01, -2.835], [-4.01, 8.019, -1.418], [4.01, 8.019, -1.418], [0.0, 4.01, -1.418], [0.0, 8.019, -1.418], [-4.01, 4.01, -1.418], [-4.01, 10.024, 0.0], [0.0, 2.005, 0.0], [0.0, 6.015, 0.0], [-4.01, 2.005, 0.0], [-4.01, 6.015, 0.0], [-2.005, 6.015, 1.418], [-2.005, 10.024, 1.418], [-6.015, 6.015, 1.418], [2.005, 6.015, 1.418], [-2.005, 2.005, 1.418], [-2.005, 8.019, 2.835], [-6.015, 4.01, 2.835], [2.005, 4.01, 2.835], [2.005, 8.019, 2.835], [-2.005, 4.01, 2.835], [0.0, 4.01, 4.253], [0.0, 8.019, 4.253], [-4.01, 4.01, 4.253], [-4.01, 8.019, 4.253], [0.0, 0.0, 4.253], [-0.001, 6.014, 5.765], [-4.069, 2.0, 5.697], [-4.02, 5.976, 5.62], [-4.004, 10.061, 5.62], [0.057, 2.008, 5.696], [-2.006, 2.007, 7.005], [-2.09, 5.953, 7.107], [2.088, 6.081, 7.109], [-5.927, 5.932, 7.162], [-2.098, 10.107, 7.161], [-2.678, 7.979, 8.39], [-5.347, 8.062, 8.39], [-2.157, 3.901, 8.551], [2.154, 8.131, 8.553], [-6.019, 4.009, 8.776], [0.103, 3.311, 9.372], [-0.106, 8.73, 9.376], [-3.986, 3.136, 10.222], [-0.029, 0.888, 10.221], [1.828, 4.748, 10.578], [-1.837, 7.3, 10.579], [-2.008, 2.013, 11.792], [-2.979, 5.113, 11.839], [2.973, 6.935, 11.843], [-6.017, 4.019, 11.922], [-4.014, 8.027, 11.982], [-0.001, 6.024, 11.987], [0.926, 2.841, 12.132], [-0.934, 9.207, 12.137], [1.064, 8.062, 13.598], [-3.021, 10.06, 13.647], [-1.07, 3.982, 13.6], [-5.006, 5.995, 13.653], [-2.015, 2.011, 15.27], [-0.989, 9.027, 15.313], [-6.021, 4.012, 15.299], [3.006, 7.038, 15.25], [-0.0, 6.024, 15.208], [-3.015, 5.004, 15.246], [-4.007, 8.029, 15.254], [0.98, 3.014, 15.307], [2.006, 5.049, 16.896], [-1.985, 7.021, 16.91], [-0.013, 0.989, 16.936], [-4.034, 2.994, 16.954], [2.998, 7.018, 18.622], [0.018, 6.036, 18.588], [-1.011, 9.016, 18.68], [-4.006, 8.05, 18.539], [1.002, 3.02, 18.535], [-2.018, 1.979, 18.562], [-3.01, 5.018, 18.496], [-6.044, 3.993, 18.612], [-5.066, 6.018, 20.161], [-0.955, 4.016, 20.16], [-3.042, 10.071, 20.305], [1.02, 7.965, 20.308]]}, "structure_relaxed_in_r2scan": {"lattice_angstrom": [[4.01, 8.019, 0.0], [-8.019, 4.01, 0.0], [-5.019, -1.007, 34.055]], "species": ["Sn", "Sn", "Sn", "Sn", "Sn", "Sn", "Sn", "Sn", "Pt", "Pt", "Pt", "Pt", "Ga", "Ga", "Ga", "As", "As", "As", "As", "As", "Ga", "Ga", "Ga", "Ga", "Ga", "As", "As", "As", "As", "As", "Ga", "Ga", "Ga", "Ga", "Ga", "As", "As", "As", "As", "As", "Ga", "Ga", "Ga", "Ga", "Ga", "As", "As", "As", "As", "As", "Ga", "Ga", "Ga", "Ga", "Ga", "As", "As", "As", "As", "As", "Ga", "Ga", "Ga", "Ga", "Ga", "As", "As", "As", "As", "As", "Ga", "Ga", "Ga", "Ga", "Ga", "As", "As", "As", "As", "As", "Ga", "Ga", "Pt", "Pt", "Pt", "Pt", "Sn", "Sn", "Sn", "Sn", "Sn", "Sn", "Sn", "Sn", "Pt", "Pt", "Pt", "Pt", "Sn", "Sn", "Sn", "Sn", "Sn", "Sn", "Sn", "Sn", "Pt", "Pt", "Pt", "Pt", "Sn", "Sn", "Sn", "Sn", "Sn", "Sn", "Sn", "Sn", "Pt", "Pt", "Pt", "Pt"], "cartesian_positions_angstrom": [[2.005, 6.02, -12.426], [-4.837, 6.964, -12.228], [0.828, 9.091, -12.238], [-1.999, 8.022, -12.109], [-0.004, 2.009, -12.054], [-3.075, 11.022, -12.024], [-0.939, 5.024, -12.037], [-4.014, 4.008, -11.945], [1.239, 4.013, -10.792], [2.766, 8.031, -10.782], [-2.874, 5.998, -10.387], [-1.145, 10.042, -10.378], [-5.254, 6.083, -9.501], [-2.754, 1.933, -9.512], [2.011, 6.016, -9.532], [-2.002, 8.018, -8.869], [-2.111, 4.143, -8.671], [-5.905, 3.876, -8.666], [2.029, 8.041, -8.195], [-6.041, 7.996, -8.201], [-4.006, 4.008, -7.095], [-0.228, 7.944, -7.126], [-3.78, 8.092, -7.128], [-0.206, 4.014, -7.078], [-7.815, 4.001, -7.077], [-4.032, 1.974, -5.699], [-3.987, 6.044, -5.7], [-3.98, 10.039, -5.655], [0.001, 2.003, -5.68], [-0.03, 5.996, -5.655], [2.005, 6.015, -4.253], [-2.005, 2.005, -4.253], [-2.005, 6.015, -4.253], [-2.005, 10.024, -4.253], [-6.015, 6.015, -4.253], [2.005, 8.019, -2.835], [-2.005, 4.01, -2.835], [-2.005, 8.019, -2.835], [-6.015, 4.01, -2.835], [2.005, 4.01, -2.835], [-4.01, 8.019, -1.418], [4.01, 8.019, -1.418], [0.0, 4.01, -1.418], [0.0, 8.019, -1.418], [-4.01, 4.01, -1.418], [-4.01, 10.024, 0.0], [0.0, 2.005, 0.0], [0.0, 6.015, 0.0], [-4.01, 2.005, 0.0], [-4.01, 6.015, 0.0], [-2.005, 6.015, 1.418], [-2.005, 10.024, 1.418], [-6.015, 6.015, 1.418], [2.005, 6.015, 1.418], [-2.005, 2.005, 1.418], [-2.005, 8.019, 2.835], [-6.015, 4.01, 2.835], [2.005, 4.01, 2.835], [2.005, 8.019, 2.835], [-2.005, 4.01, 2.835], [0.0, 4.01, 4.253], [0.0, 8.019, 4.253], [-4.01, 4.01, 4.253], [-4.01, 8.019, 4.253], [0.0, 0.0, 4.253], [-0.002, 6.015, 5.73], [-4.075, 2.009, 5.684], [-4.009, 5.983, 5.62], [-4.017, 10.057, 5.622], [0.061, 2.001, 5.685], [-2.008, 2.006, 7.0], [-2.062, 5.946, 7.106], [2.054, 6.084, 7.111], [-5.92, 5.924, 7.163], [-2.104, 10.11, 7.162], [-2.626, 7.978, 8.378], [-5.402, 8.059, 8.379], [-2.113, 3.905, 8.546], [2.106, 8.13, 8.551], [-6.017, 4.008, 8.757], [0.166, 3.278, 9.277], [-0.172, 8.744, 9.285], [-3.994, 3.128, 10.222], [-0.019, 0.894, 10.222], [1.851, 4.783, 10.591], [-1.864, 7.254, 10.593], [-2.007, 2.008, 11.764], [-3.002, 5.098, 11.846], [2.994, 6.94, 11.845], [-6.021, 4.015, 11.903], [-4.015, 8.023, 12.002], [-0.006, 6.018, 11.987], [0.925, 2.838, 12.089], [-0.93, 9.208, 12.082], [1.07, 8.073, 13.599], [-3.006, 10.044, 13.672], [-1.081, 3.966, 13.613], [-5.026, 6.002, 13.692], [-2.027, 2.008, 15.277], [-0.978, 9.023, 15.302], [-6.023, 4.005, 15.315], [3.011, 7.038, 15.232], [0.003, 6.024, 15.192], [-3.02, 4.996, 15.242], [-3.998, 8.024, 15.261], [0.962, 3.012, 15.309], [2.002, 5.064, 16.888], [-1.954, 7.016, 16.921], [-0.034, 0.979, 16.952], [-4.042, 2.974, 16.986], [2.995, 7.015, 18.631], [0.026, 6.035, 18.611], [-1.008, 9.006, 18.701], [-4.002, 8.054, 18.536], [1.001, 3.025, 18.54], [-2.02, 1.973, 18.586], [-3.005, 5.014, 18.505], [-6.049, 3.989, 18.63], [-5.05, 6.022, 20.141], [-0.966, 4.016, 20.156], [-3.048, 10.052, 20.29], [1.028, 7.982, 20.308]]}}], "notes_on_the_results": {"notes": ["the search could add or remove atoms at the chemical potentials given, as if from a reservoir, and the interface energy includes what that gained; had the two crystals been their only source, with pure elements left over, the same cells would give 1.15 J/m², or less if those elements reacted in turn", "the calculated gap is 0.2 to 0.4 eV narrower than the measured one"]}, "run_times": ["structure search with the learned potential PET-MAD, 2 runs (122 to 143 atoms): 522 to 673 s each on 16 vCPUs (AMD EPYC).", "r²SCAN relaxation in our DFT code, 2 runs (122 to 143 atoms): 130 to 269 s each on 16 vCPUs (AMD EPYC).", "r²SCAN single point in our DFT code (143 atoms): 533 s on 16 vCPUs (AMD EPYC).", "r²SCAN single point in our DFT code (122 atoms): 404 s on 16 vCPUs (Intel Xeon)."]}